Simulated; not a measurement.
{"material": "amorphous SiO₂/largely crystalline HfO₂ with an oxide layer of 50% Bi and 50% Sn, at 3.6×10¹⁴ cations/cm²", "family": "thinner and thicker dipole layers between amorphous silica and largely crystalline hafnia", "design": {"dopant": "Bi", "codopant": "Sn", "share": 50, "cations": 4}, "added_cations_1e14_per_cm2": {"Bi": 1.81, "Sn": 1.81}, "method": "Learned potentials made this structure. NEP89 quenched the two films, and PET-MAD relaxed them, and then, with every mass set to 25 u, melted the middle of the stack at 5000 K, held it at 3200 K for 4.5 ps, cooled it to 1400 K in 9 ps and then to 100 K, and relaxed it. r²SCAN at 500 eV (PAW, Γ point, dipole correction) then relaxed it for up to 12 steps, towards 0.12 eV/Å. Atoms tagged 0 stayed where the potentials put them, and those tagged 2 moved as one body. The undoped stacks' and crystalline oxides' values were calculated beforehand in the DFT code, with the same PAW files. A threshold shift is the vacuum step of a blank, which is the same stack with a layer of HfO₂, less this stack's. The blank's layer has as many cations as this one. What HSE06 adds to the blank is taken from a blank with eight. No cell was tested for whether bonds still join the silica to the hafnia.", "check_against_measurements": "At this dose the method failed its check. With La, Al and Y, mean shifts from the blank were 0.165 V off, where predicting no shift gives 0.166, though the three came out in the measured order. From the stack with no layer, which wasn't the check's zero, they were 0.05 V off. The measured values were interpolated or scaled from other doses, and the other elements and quantities are unchecked at this one. No measured shift was compared for Bi. No measured shift was compared for Sn.", "limits": "There is no silicon channel, gate metal or fixed charge, and the layer was put at the interface by hand. The potentials have no explicit long-range electrostatics. PET-MAD's energies favour large dipoles more than r²SCAN's do, so it probably exaggerates differences between layers. The slab's free faces can set its gap. The melt's height is fixed by an assumed volume for each oxide, which the added thickness mostly repeats.", "note": "This is one small glass. Its step scatters from glass to glass by 0.6 to 1.2 V, depending on the layer, so only the mean of many is a prediction. A state's shares are as the DFT code divides it among the atoms, and another division would give other shares.", "zero_of_the_shifts": "The blank only adds HfO₂ to HfO₂, which should shift nothing, yet its vacuum step lies 0.21 ± 0.05 V from that of the stack with no layer, for an unknown cause. So the zero of these shifts is unsure by about that much, and those from the blank were mostly more negative than the measured ones. This layer's mean shift is negative from the blank and positive from the stack with no layer, so the calculation doesn't show which way it moves a threshold.", "threshold_shift_of_all_cells_V": {"mean": -0.192, "standard_error": 0.061, "cells": 123, "mean_from_the_stack_with_no_layer": 0.01}, "r2SCAN": {"vacuum_step_hafnia_less_silica_eV": -1.573, "slab_gap_eV": 3.252, "highest_filled_state_shares": {"O": 0.95, "Si": 0.0, "Hf": 0.05, "Sn": 0.0, "Bi": 0.0}, "lowest_empty_state_shares": {"O": 0.41, "Si": 0.01, "Hf": 0.08, "Sn": 0.02, "Bi": 0.47}, "threshold_shift_V": 0.063, "largest_force_left_eV_per_angstrom": 0.641, "dopants": {"Bi": {"effective_coordination_number": 3.21, "oxygen_bond_angstrom": 2.147, "share_of_its_oxygens_on_Si": 0.43, "share_of_its_oxygens_on_Hf": 0.71}, "Sn": {"effective_coordination_number": 4.42, "oxygen_bond_angstrom": 1.972, "share_of_its_oxygens_on_Si": 0.44, "share_of_its_oxygens_on_Hf": 0.56}}, "Si_O_Si_bridges": 42, "oxygens_on_one_Si": 12, "O_O_bonds": 0}, "structure_from_the_learned_potentials": {"cell_angstrom": [10.5, 10.5, 28.0], "elements": "O O O O O O Si O Si Si Si O O O O O Si Si Si O O O O O O Si Si Si O O O Si O O O O Si O O O O Si O O O O Si Si O O Si Si O O Si O O O O O Si Si Si Si O O O Si O O O Si O O Hf O O Hf O Hf O O O Hf O Hf O O O O Hf O Hf Hf Hf Hf O O O O O O Hf O O O Hf O Hf O O O O Hf O O Hf Hf O O O Hf O O Hf O Hf O O O Hf Hf O O O Hf Hf O O O O Hf O O O O O O O O O Sn Bi Sn Bi", "tags": "10111001101101000101001001100010000101111001000010001111001111100101010121112212222122111221211121121122211112112222121221122112211122122111222111111111111", "positions_angstrom": [[8.231, 2.671, 9.781], [5.072, 6.774, 6.454], [5.57, 6.154, 9.944], [8.691, 4.346, 11.842], [0.745, 5.897, 12.005], [7.881, 7.636, 6.117], [1.552, 8.604, 6.46], [5.566, 8.79, 10.43], [4.141, 5.439, 9.778], [4.148, 9.952, 6.292], [5.699, 10.397, 10.577], [3.142, 6.24, 10.784], [2.979, 3.093, 6.362], [6.418, 2.972, 11.539], [3.766, 5.393, 8.184], [9.77, 1.144, 8.549], [4.413, 2.364, 6.593], [4.088, 10.028, 15.729], [8.202, 1.289, 8.953], [4.201, 3.922, 10.377], [1.189, 4.68, 7.943], [5.832, 3.13, 6.285], [4.006, 0.199, 14.238], [2.469, 7.542, 7.324], [9.342, 5.638, 5.396], [1.672, 6.845, 11.041], [5.039, 1.081, 13.314], [9.357, 4.074, 5.843], [6.7, 7.83, 8.309], [0.802, 9.751, 7.323], [0.985, 6.908, 9.599], [0.252, 5.694, 8.804], [4.373, 0.968, 5.745], [9.897, 6.681, 7.804], [2.63, 5.498, 5.861], [7.726, 7.303, 10.805], [3.447, 0.871, 8.746], [8.718, 1.749, 12.185], [0.65, 9.921, 9.945], [4.964, 4.734, 12.718], [0.509, 3.382, 12.469], [7.42, 2.819, 6.565], [1.883, 1.278, 8.563], [5.494, 10.483, 16.388], [0.444, 3.66, 5.755], [4.423, 2.023, 8.181], [1.805, 4.212, 6.486], [0.62, 0.262, 8.562], [5.784, 0.193, 12.177], [3.784, 10.035, 7.885], [9.432, 7.019, 6.264], [6.34, 7.835, 6.731], [6.097, 1.816, 14.259], [10.272, 4.687, 9.98], [6.421, 7.529, 9.881], [7.08, 4.628, 14.49], [8.34, 2.939, 5.157], [7.462, 1.465, 7.498], [3.605, 8.517, 15.764], [4.235, 0.546, 10.156], [4.903, 3.44, 11.751], [10.304, 4.597, 11.623], [5.492, 5.023, 14.209], [3.541, 6.37, 6.909], [8.438, 3.956, 7.241], [7.113, 0.323, 9.784], [2.795, 9.296, 5.587], [8.014, 2.936, 11.355], [5.598, 9.187, 6.167], [9.686, 9.013, 11.984], [0.24, 7.899, 5.72], [0.636, 9.524, 11.519], [7.719, 3.203, 20.825], [5.226, 6.6, 14.46], [2.877, 6.796, 18.637], [3.612, 8.634, 19.244], [7.718, 10.204, 20.826], [3.88, 1.449, 21.322], [8.598, 3.073, 17.013], [1.215, 6.698, 22.418], [7.762, 1.451, 22.782], [10.247, 6.7, 21.024], [10.246, 3.2, 21.026], [7.516, 3.02, 18.726], [2.509, 4.949, 22.794], [1.215, 3.198, 22.418], [9.203, 8.406, 19.243], [3.017, 5.891, 16.681], [9.064, 1.865, 14.894], [7.762, 4.95, 22.781], [6.469, 3.198, 22.412], [9.485, 6.843, 16.659], [9.132, 4.949, 21.31], [1.954, 3.448, 18.724], [4.891, 4.785, 17.363], [10.176, 6.762, 18.468], [0.069, 1.448, 22.838], [3.115, 0.202, 16.903], [6.822, 5.852, 16.836], [5.323, 1.448, 22.843], [1.11, 1.356, 18.41], [8.978, 1.573, 19.211], [1.215, 10.198, 22.418], [0.068, 4.95, 22.84], [2.469, 6.702, 20.836], [3.419, 3.033, 17.245], [8.071, 6.551, 15.331], [8.829, 5.297, 19.116], [2.236, 10.109, 18.715], [10.245, 10.198, 21.027], [4.143, 2.239, 12.548], [1.184, 5.417, 18.807], [4.993, 10.198, 21.03], [6.469, 6.697, 22.411], [2.51, 1.452, 22.795], [5.322, 8.447, 22.843], [4.84, 1.394, 17.644], [9.132, 1.449, 21.31], [9.235, 6.186, 13.721], [2.467, 3.203, 20.835], [7.72, 6.702, 20.825], [7.972, 10.076, 18.643], [4.594, 4.259, 15.294], [2.51, 8.451, 22.792], [3.882, 8.448, 21.321], [4.887, 6.642, 18.229], [6.844, 6.603, 18.761], [5.322, 4.948, 22.843], [7.761, 8.45, 22.78], [6.073, 2.955, 16.976], [10.365, 1.691, 13.292], [10.129, 1.668, 16.893], [0.068, 8.447, 22.84], [4.993, 3.198, 21.03], [9.131, 10.481, 17.096], [6.469, 10.197, 22.412], [9.133, 8.448, 21.31], [0.963, 0.299, 12.439], [3.644, 1.244, 19.237], [6.504, 1.188, 18.747], [4.994, 6.698, 21.029], [3.88, 4.948, 21.322], [2.467, 10.204, 20.836], [3.561, 4.74, 19.129], [6.197, 4.555, 18.994], [0.989, 1.619, 15.169], [7.562, 8.137, 14.254], [0.812, 3.538, 17.013], [1.326, 8.186, 18.289], [6.795, 8.536, 18.353], [1.742, 8.315, 11.716], [7.379, 2.781, 15.359], [3.149, 6.831, 14.788], [8.492, 7.621, 12.588], [2.176, 3.37, 15.43]]}, "structure_after_r2SCAN": {"cell_angstrom": [10.5, 10.5, 28.0], "elements": "O O O O O O Si O Si Si Si O O O O O Si Si Si O O O O O O Si Si Si O O O Si O O O O Si O O O O Si O O O O Si Si O O Si Si O O Si O O O O O Si Si Si Si O O O Si O O O Si O O Hf O O Hf O Hf O O O Hf O Hf O O O O Hf O Hf Hf Hf Hf O O O O O O Hf O O O Hf O Hf O O O O Hf O O Hf Hf O O O Hf O O Hf O Hf O O O Hf Hf O O O Hf Hf O O O O Hf O O O O O O O O O Sn Bi Sn Bi", "tags": "10111001101101000101001001100010000101111001000010001111001111100101010121112212222122111221211121121122211112112222121221122112211122122111222111111111111", "positions_angstrom": [[8.255, 2.671, 9.773], [5.072, 6.774, 6.454], [5.501, 6.21, 9.952], [8.642, 4.37, 11.835], [0.658, 5.935, 12.026], [7.881, 7.636, 6.117], [1.552, 8.604, 6.46], [5.504, 8.837, 10.416], [4.083, 5.478, 9.785], [4.148, 9.952, 6.292], [5.687, 10.438, 10.558], [3.077, 6.254, 10.811], [2.979, 3.093, 6.362], [6.385, 2.985, 11.41], [3.766, 5.393, 8.184], [9.77, 1.144, 8.549], [4.413, 2.364, 6.593], [4.452, 10.318, 15.812], [8.202, 1.289, 8.953], [4.144, 3.948, 10.33], [1.189, 4.68, 7.943], [5.832, 3.13, 6.285], [4.18, 0.306, 14.268], [2.469, 7.542, 7.324], [9.342, 5.638, 5.396], [1.606, 6.872, 11.07], [5.076, 1.206, 13.242], [9.357, 4.074, 5.843], [6.7, 7.83, 8.309], [0.802, 9.751, 7.323], [0.956, 6.918, 9.609], [0.252, 5.694, 8.804], [4.373, 0.968, 5.745], [9.897, 6.681, 7.804], [2.63, 5.498, 5.861], [7.648, 7.377, 10.805], [3.447, 0.871, 8.746], [8.683, 1.781, 12.2], [0.779, 9.974, 9.957], [5.0, 4.793, 12.604], [0.469, 3.43, 12.455], [7.42, 2.819, 6.565], [1.883, 1.278, 8.563], [5.728, 11.114, 16.42], [0.444, 3.66, 5.755], [4.423, 2.023, 8.181], [1.805, 4.212, 6.486], [0.62, 0.262, 8.562], [5.826, 0.267, 12.15], [3.784, 10.035, 7.885], [9.432, 7.019, 6.264], [6.34, 7.835, 6.731], [6.06, 2.142, 14.088], [10.243, 4.696, 9.97], [6.357, 7.572, 9.87], [7.052, 4.836, 14.479], [8.34, 2.939, 5.157], [7.462, 1.465, 7.498], [4.439, 8.741, 15.872], [4.224, 0.578, 10.161], [4.888, 3.475, 11.676], [10.246, 4.634, 11.606], [5.605, 5.351, 13.966], [3.541, 6.37, 6.909], [8.438, 3.956, 7.241], [7.111, 0.323, 9.773], [2.795, 9.296, 5.587], [7.992, 2.951, 11.336], [5.598, 9.187, 6.167], [9.607, 9.148, 11.71], [0.24, 7.899, 5.72], [0.63, 9.59, 11.522], [7.555, 3.736, 20.698], [5.679, 6.96, 13.94], [2.693, 7.293, 18.505], [3.457, 9.125, 19.139], [7.554, 10.737, 20.699], [3.716, 1.982, 21.196], [8.463, 3.537, 16.876], [1.051, 7.231, 22.291], [7.598, 1.984, 22.656], [10.083, 7.233, 20.897], [10.082, 3.733, 20.899], [7.426, 3.678, 18.609], [2.345, 5.482, 22.667], [1.051, 3.731, 22.291], [8.949, 8.884, 19.104], [2.914, 6.49, 16.562], [8.998, 2.125, 14.888], [7.598, 5.484, 22.654], [6.305, 3.731, 22.285], [9.22, 7.306, 16.59], [8.968, 5.482, 21.183], [1.846, 3.933, 18.59], [4.741, 5.349, 17.236], [9.992, 7.276, 18.352], [-0.095, 1.982, 22.711], [3.303, 0.441, 16.86], [6.554, 6.437, 16.713], [5.159, 1.981, 22.717], [1.022, 1.79, 18.265], [8.884, 2.137, 19.045], [1.051, 10.731, 22.291], [-0.096, 5.483, 22.713], [2.305, 7.235, 20.71], [3.28, 3.556, 17.039], [7.825, 7.07, 15.202], [8.658, 5.738, 18.999], [2.143, 10.572, 18.587], [10.081, 10.731, 20.9], [4.106, 2.281, 12.459], [1.022, 5.927, 18.666], [4.829, 10.732, 20.904], [6.305, 7.23, 22.284], [2.346, 1.985, 22.668], [5.158, 8.98, 22.716], [4.735, 1.971, 17.574], [8.968, 1.982, 21.184], [8.915, 6.535, 13.626], [2.303, 3.736, 20.708], [7.556, 7.235, 20.698], [7.681, 10.626, 18.533], [4.449, 5.141, 15.085], [2.346, 8.984, 22.665], [3.718, 8.981, 21.194], [4.711, 7.145, 18.224], [6.651, 7.171, 18.668], [5.158, 5.481, 22.716], [7.597, 8.983, 22.653], [5.908, 3.51, 16.799], [10.318, 1.772, 13.326], [9.942, 2.081, 16.926], [-0.096, 8.98, 22.713], [4.829, 3.731, 20.904], [8.942, 10.904, 17.052], [6.305, 10.73, 22.286], [8.969, 8.981, 21.183], [0.901, 0.299, 12.548], [3.471, 1.851, 19.107], [6.351, 1.86, 18.733], [4.83, 7.231, 20.902], [3.716, 5.481, 21.195], [2.303, 10.738, 20.709], [3.395, 5.236, 18.988], [6.026, 5.088, 18.876], [0.951, 2.009, 15.154], [7.646, 8.8, 14.224], [0.632, 4.007, 16.927], [1.152, 8.713, 18.161], [6.476, 9.116, 18.385], [1.674, 8.334, 11.77], [7.286, 3.02, 15.295], [3.555, 7.337, 14.675], [8.296, 8.033, 12.523], [1.909, 3.861, 15.296]]}, "run_times": ["melt and quench of 2 cells with the learned potential PET-MAD, 64 runs (155 atoms): 1,879 to 5,284 s each on 4 vCPUs (AMD EPYC, Intel Xeon).", "r²SCAN relaxation, 128 runs (155 atoms): 81 to 1,087 s each on 16 vCPUs (AMD EPYC, Intel Xeon).", "HSE06 single point, 4 runs (155 atoms): 502 to 830 s each on 16 vCPUs (AMD EPYC, Intel Xeon)."]}